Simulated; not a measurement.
{"formula": "FeSe", "space_group": "P4/nmm", "property": "relaxed structure and ground state", "method": {"name": "r²SCAN+rVV10", "program": "dft", "in_general": "The crystal is relaxed with density functional theory in a plane-wave PAW code, using r²SCAN+rVV10, with spin. That is r²SCAN, a meta-GGA functional, with the nonlocal rVV10 term for dispersion forces. DFT starts from a learned potential's guess (PET-MAD or PET-OMat) where that lies near the starting structure, and from the starting structure too where the guess goes far. A few collinear magnetic orders are tried wherever a moment survives, and the relaxation keeps the starting symmetry unless such an order lowers it. All this is at 0 K, for perfectly ordered crystals, without zero-point energy, spin–orbit coupling or a Hubbard U."}, "structure": {"origin_choice": 2, "cell": {"a": 3.91, "c": 5.496}, "sites": [["Fe", "2a", 0.75, 0.25, 0], ["Se", "2c", 0.25, 0.25, 0.2609]], "relaxed_in": "r²SCAN+rVV10", "starting_structure": "a measured one from the Crystallography Open Database", "before_relaxation": {"space_group": "P4/nmm", "origin_choice": 2, "cell": {"a": 3.774, "c": 5.522}, "sites": [["Fe", "2a", 0.75, 0.25, 0], ["Se", "2c", 0.25, 0.25, 0.2653]]}}, "values": {"volume_Å3_per_atom": 21.01, "density_g_per_cm3": 5.33, "formation_energy_eV_per_atom": -0.382, "cohesive_energy_eV_per_atom": 4.2, "band_gap_eV": 0.62, "least_direct_gap_eV": 0.65, "magnetic_order": "antiferromagnetic", "net_spin_moment_μB_per_formula_unit": 0.0, "largest_atomic_spin_moment_μB": 3.05}, "measured": ["Measured at 295 K: a = 3.774 Å and c = 5.522 Å (Greenfield et al., Chemistry of Materials, 2014; COD 4002152). The relaxed volume is 6.8% larger. In the measured cell, the relaxed fractional coordinates put every atom within 0.03 Å of its measured place."], "notes_on_the_results": {"notes": ["Relaxed FeSe: space group P4/nmm, 4 atoms in the primitive cell, 21.01 Å³ per atom, 5.33 g/cm³", "Neighbours: Fe has 4 Se at 2.42 Å and 4 Fe at 2.76 Å [FeSe₄ tetrahedron]. Se has 4 Fe at 2.42 Å.", "The strongest bonds, judged by their lengths, form layers, and the shortest contact between those is Se–Se at 3.81 Å.", "DFT ends in this structure both from the starting structure and from a learned potential's guess.", "Formation energy: −0.382 eV per atom, from ferromagnetic bcc Fe (space group Im-3m) and trigonal Se (space group P3_121).", "Magnetism: antiferromagnetic, with no net moment. Spins are opposed in half of the Fe–Fe pairs at 2.76 Å and in all at 3.91 Å. The spins form alternating (111) layers, 2.5 Å apart. The moments within atomic spheres, whose radii are about 0.4 of each atom's shortest bond and so grow with it, are Fe ±3.05 μB.", "This is the lowest state found from 13 collinear starts. On the structure relaxed from parallel spins, rougher runs with fewer k-points give the states these energies in meV per Fe, by the share of Fe–Fe pairs that are opposed: this order (half at 2.76 Å, all at 3.90 Å and all at 5.62 Å), −294; half at 2.76 Å, all at 3.90 Å and half at 5.62 Å, −293; half at 2.76 Å, all at 3.90 Å and none at 5.62 Å, −291; half at 2.76 Å, 3/4 at 3.90 Å and all at 5.62 Å, −269; all at 2.76 Å, none at 3.90 Å and none at 5.62 Å, −83; parallel, 0. With each relaxed and with the full k-points, this state lies 339 meV per Fe below parallel spins. The list leaves out further states, from −268 up. In the list, the state at 0 is a metal.", "This order strains the crystal by up to 2.6%, which is averaged out in the structure above.", "Band gap (r²SCAN+rVV10): 0.62 eV, indirect. The least direct gap is 0.65 eV. That is in the zone of the magnetic cell, which is twice as large as the crystal's primitive cell and folds its bands."]}, "run_times": {"this_calculation": ["r²SCAN+rVV10 single point, 33 runs: from 4 s (4 atoms, 392 k-points, light settings) to 12 s (4 atoms, 500 k-points, spin-polarised, light settings) on 4 vCPUs (AMD EPYC), summing to 3.9 min.", "r²SCAN+rVV10 single point, 11 runs (spin-polarised, light settings): from 5 s (8 atoms, 256 k-points) to 20 s (16 atoms, 128 k-points) on 16 vCPUs, summing to 2.4 min.", "r²SCAN+rVV10 relaxation, 25 runs (spin-polarised): from 5 s (8 atoms, 128 k-points, 2 steps) to 70 s (16 atoms, 128 k-points, 9 steps) on 16 vCPUs, summing to 8.7 min.", "r²SCAN+rVV10 relaxation, 5 runs (4 atoms): from 10 s (500 k-points, 4 steps) to 17 s (245 k-points, spin-polarised, 8 steps) on 4 vCPUs (AMD EPYC), summing to 67 s.", "r²SCAN+rVV10 single point (16 atoms, 128 k-points, spin-polarised, light settings): 30 s on 16 vCPUs (AMD EPYC).", "r²SCAN+rVV10 single point with band energies, 3 runs (8 atoms, 245 k-points, spin-polarised): from 10 s (bands at 15 k-points) to 20 s (bands at 143 k-points) on 16 vCPUs (AMD EPYC), summing to 42 s.", "Together these used 3.6 vCPU-hours."]}}